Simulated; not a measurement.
{"formula": "SrZnAsF", "space_group": "P4/nmm", "property": "band gap under pressure", "method": {"name": "r²SCAN, from cells of slightly less and more volume with the shape and atoms relaxed, at 0 K", "program": "dft", "known_error": "In our tests of r²SCAN on nine mostly stiff crystals without moments, the gap's dE/d ln V was on average 1.0 eV from the measured one and its dE/dP 7 meV per GPa, though a soft crystal's error per GPa can be many times that."}, "caution": "Some of these results are doubtful; see the notes after them.", "structure": {"origin_choice": 2, "cell": {"a": 4.099, "c": 9.124}, "sites": [["Sr", "2c", 0.25, 0.25, 0.3468], ["Zn", "2a", 0.75, 0.25, 0], ["As", "2c", 0.25, 0.25, 0.8318], ["F", "2b", 0.75, 0.25, 0.5]], "relaxed_in": "r²SCAN", "starting_structure": "a calculated one from the Materials Project"}, "values": {"gap_slope_with_pressure_meV_per_GPa": 6.9, "gap_slope_with_log_volume_eV": -0.41, "least_direct_gap_slope_with_log_volume_eV": -0.41, "hydrostatic_bulk_modulus_GPa": 59.5}, "ground_state": {"method": "r²SCAN", "program": "dft", "energy_above_hull_meV_per_atom": 0, "band_gap_eV": 1.07, "magnetic_order": "none"}, "notes_on_the_results": {"notes": ["With 2% less and more volume (steps of 0.02 in ln V), and the shape and atoms relaxed, the pressure changes by +1.24 and −1.14 GPa, which is a bulk modulus of 59.5 GPa. Each 1% of volume changes a by 0.27% and c by 0.46%.", "The r²SCAN gap changes by +7 meV when squeezed and by −10 meV when stretched, so dE/d ln V is −0.41 eV and dE/dP is 6.9 meV per GPa.", "The gap stays direct, so the least direct gap has nearly the same slope.", "A slope of under 1 eV in the volume is within the method's error, so even its sign is unsure.", "The remaining notes are on the crystal's structure and ground state.", "At its size, the gap in r²SCAN is typically 20 to 40% too narrow, by our tests, and can be under half the real one."]}, "run_times": {"this_property": ["r²SCAN relaxation in a fixed cell, 5 runs (8 atoms, 256 k-points): from 12 s (1 step) to 19 s (3 steps) on 4 vCPUs, summing to 77 s.", "r²SCAN single point with band energies, 3 runs (8 atoms, 64 k-points, bands at 24 k-points): 7 to 9 s each on 4 vCPUs (AMD EPYC), summing to 23 s.", "Together these used 6.7 vCPU-minutes."]}}